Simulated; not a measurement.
{"formula": "InAl3P4", "space_group": "P-43m", "property": "a dopant's or impurity's charge states, levels and formation energy", "of": {"defect": "Pt on Al's site"}, "series": ["Guests on Al's site in InAl3P4 (P-43m)", "Pt on Al's site in different crystals"], "results": {"r²SCAN": {"method": {"name": "r²SCAN supercell at one k-point, searched from several starting structures in PBEsol, corrected for its size, and set against HSE06's band edges, with the energies of the states that are stable or nearly so from a larger supercell of 96 atoms", "program": "VASP 6.6.1 for the supercells and the alignment of the band edges, and our DFT code for the host's permittivities, gap in HSE06 and competing phases, with our own scripts for the search, the relaxations and the size correction", "known_error": "As it's run here, against 33 measured levels of 4d and 5d metals on a site (21 in Si or Ge), this method was 0.18 eV off on average, or 14% of the gap (35% at worst), and mostly too high, where guessing mid-gap is 26% off. Any that it didn't find in the gap (5) count as at its edge. That passed our mark. The tests of the method as it's run here weren't blind: the calculation, and our rules for which values count, were refined after results on those cases had been seen, though nothing was fitted to them. Formation energies were checked only for 8 interstitial 3d metals in Si, and were 0.43 eV (16%) from measured ones on average, and mostly too low.", "formation_energies": "They are VASP's, all shifted by under 0.01 eV, which is our DFT code's difference from it on single points at a charge of 0, each with its own elements. That is because VASP's PAW files here are lighter."}, "values": {"host_band_gap_in_HSE06_eV": 2.4, "stable_charges": [2, 1, 0, -1, -2], "transition_levels": [{"charges": "+2/+1", "above_valence_band_eV": 0.1, "below_conduction_band_eV": 2.3}, {"charges": "+1/0", "above_valence_band_eV": 0.78, "below_conduction_band_eV": 1.62}, {"charges": "0/-1", "above_valence_band_eV": 1.36, "below_conduction_band_eV": 1.04}, {"charges": "-1/-2", "above_valence_band_eV": 1.99, "below_conduction_band_eV": 0.42}], "formation_energy_with_fermi_level_at_valence_band_top_eV": {"+2": 1.88, "+1": 1.99, "0": 2.77, "-1": 4.12, "-2": 6.11, "-3": 8.72}, "formation_energy_with_fermi_level_in_mid_gap_eV": 2.77, "growth_for_these_energies": {"favours_the_defect": "most", "chemical_potentials_from_elements_at_0_K_eV": {"Pt": -1.34, "Al": -0.98}, "in_equilibrium_with": ["the phases into which the crystal would decompose, in its place", "solid InP from the Materials Project", "solid PtIn₂ from the Materials Project", "solid AlP from the Materials Project", "solid PtP₂ from the Materials Project"]}, "unpaired_electrons": {"+2": 1, "+1": 0, "0": 1, "-1": null, "-2": 1}, "capture_of_a_carrier": {"charge_before": -1, "captures": "hole", "zero_phonon_line_eV": 1.36, "relaxation_energy_eV": 0.18, "mean_phonon_energy_meV": 33, "huang_rhys_factor": 5.4, "classical_barrier_to_nonradiative_capture_eV": 1.94, "emission_peak_if_radiative_eV": 1.18, "emission_width_at_300_K_eV": 0.24}}, "bader_charges": {"method": "Bader's partition of r²SCAN's density in our DFT code, on VASP's structures and spins, in units of e. They are usually much smaller than formal charges.", "by_the_cell's_charge": {"+2": {"guest": -0.23, "atom_that_it_replaces": 2.2, "nearest_neighbours": [{"element": "P", "count": 4, "mean_charge": -1.06, "in_the_perfect_crystal": -1.89}]}, "+1": {"guest": -0.24, "atom_that_it_replaces": 2.2, "nearest_neighbours": [{"element": "P", "count": 4, "mean_charge": -1.16, "in_the_perfect_crystal": -1.89}]}, "0": {"guest": -0.25, "atom_that_it_replaces": 2.2, "nearest_neighbours": [{"element": "P", "count": 4, "mean_charge": -1.27, "in_the_perfect_crystal": -1.89}]}, "−1": {"guest": -0.31, "atom_that_it_replaces": 2.2, "nearest_neighbours": [{"element": "P", "count": 4, "mean_charge": -1.37, "in_the_perfect_crystal": -1.89}]}, "−2": {"guest": -0.39, "atom_that_it_replaces": 2.2, "nearest_neighbours": [{"element": "P", "count": 4, "mean_charge": -1.46, "in_the_perfect_crystal": -1.89}]}}}, "second_code": {"method": "Our DFT code repeated the stable states in r²SCAN as single points on VASP's structures and spins, with its own PAW files and its own energies of the elements. It then searched each for a lower electronic state, with the spin free and the atoms held. The structures, the band edges, any change in a larger supercell and any hydrogen-like estimate are taken from the first calculation, so those aren't checked.", "levels_above_valence_band": {"(+2/+1)": {"VASP_eV": 0.1, "dft_eV": 0.11, "difference_as_percent_of_the_gap": 0.3}, "(+1/0)": {"VASP_eV": 0.78, "dft_eV": 0.78, "difference_as_percent_of_the_gap": 0.1}, "(0/−1)": {"VASP_eV": 1.36, "dft_eV": 1.35, "difference_as_percent_of_the_gap": -0.2}, "(−1/−2)": {"VASP_eV": 1.99, "dft_eV": 1.98, "difference_as_percent_of_the_gap": -0.2}}, "formation_energy_from_the_elements_in_mid_gap": {"VASP_eV": 2.39, "dft_eV": 2.4, "difference_as_percent": 0.1}, "search_by_charge": {"+2": "It found no state more than 0.05 eV lower.", "+1": "It found no state more than 0.05 eV lower.", "0": "It found no state more than 0.05 eV lower.", "−1": "It found no state more than 0.05 eV lower.", "−2": "It found no state more than 0.05 eV lower."}}, "g0w0": {"method": "Our DFT code ran G₀W₀ from r²SCAN, without spin–orbit coupling, on the host's own cell, with a k-mesh of 3×3×3, and on the defect's closed shells, with the supercell's 48 sites and one k-point. A closed shell's quasiparticle gives the level with the atoms held, and our own code corrects that for the cell's size, taking its charge as a point. VASP's energy of the relaxation that follows is added where an electron leaves, and subtracted where one arrives. A level that takes several electrons at once is the mean of its steps. These levels weren't converged in the cell's size or checked against measurements, and a d or f level can depend strongly on the functional from which G₀W₀ starts.", "host's_gap_eV": 2.68, "levels": {"(+2/+1)": {"r²SCAN's_level_as_percent_of_HSE06's_gap": 4, "doubt": "Our DFT code warned of this quasiparticle, or it mixes several of r²SCAN's orbitals.", "G₀W₀'s_level_above_its_valence_band_eV": 0.14, "as_percent_of_its_gap": 5, "steps": [{"from_charge": 1, "to_charge": 2, "G₀W₀'s_level_with_the_atoms_held_eV": -0.12, "r²SCAN's_relaxation_energy_eV": 0.1, "change_in_a_larger_supercell_eV": 0.15}]}, "(+1/0)": {"r²SCAN's_level_as_percent_of_HSE06's_gap": 32, "G₀W₀'s_level_above_its_valence_band_eV": 0.8, "as_percent_of_its_gap": 30, "steps": [{"from_charge": 1, "to_charge": 0, "G₀W₀'s_level_with_the_atoms_held_eV": 0.95, "r²SCAN's_relaxation_energy_eV": 0.2, "change_in_a_larger_supercell_eV": 0.05}]}, "(0/−1)": {"r²SCAN's_level_as_percent_of_HSE06's_gap": 57, "G₀W₀'s_level_above_its_valence_band_eV": 1.42, "as_percent_of_its_gap": 53, "steps": [{"from_charge": -1, "to_charge": 0, "G₀W₀'s_level_with_the_atoms_held_eV": 1.19, "r²SCAN's_relaxation_energy_eV": 0.18, "change_in_a_larger_supercell_eV": 0.05}]}, "(−1/−2)": {"r²SCAN's_level_as_percent_of_HSE06's_gap": 83, "G₀W₀'s_level_above_its_valence_band_eV": 2.13, "as_percent_of_its_gap": 79, "steps": [{"from_charge": -1, "to_charge": -2, "G₀W₀'s_level_with_the_atoms_held_eV": 2.4, "r²SCAN's_relaxation_energy_eV": 0.2, "change_in_a_larger_supercell_eV": -0.07}]}}}}, "HSE06": {"method": {"name": "HSE06 supercell at one k-point, with the atoms relaxed from where r²SCAN left them after a search in PBEsol, and corrected for its size, with r²SCAN's changes of energy in a larger supercell of 96 atoms", "program": "Our DFT code, after the semilocal runs in VASP 6.6.1, with our own scripts for the search, the relaxations and the size correction", "known_error": "As it's run here, against 33 measured levels of 4d and 5d metals on a site (21 in Si or Ge), this method was 0.12 eV off on average, or 10% of the gap (32% at worst), and mostly too high, where guessing mid-gap is 26% off. Any that it didn't find in the gap (6) count as at its edge. That passed our mark. The tests of the method as it's run here weren't blind: the calculation, and our rules for which values count, were refined after results on those cases had been seen, though nothing was fitted to them."}, "values": {"host_band_gap_eV": 2.4, "stable_charges": [1, 0, -1, -2], "transition_levels": [{"charges": "+1/0", "above_valence_band_eV": 0.68, "below_conduction_band_eV": 1.73}, {"charges": "0/-1", "above_valence_band_eV": 1.24, "below_conduction_band_eV": 1.16}, {"charges": "-1/-2", "above_valence_band_eV": 1.96, "below_conduction_band_eV": 0.45}], "capture_of_a_carrier": {"charge_before": -1, "captures": "hole", "zero_phonon_line_eV": 1.24, "relaxation_energy_eV": 0.22, "mean_phonon_energy_meV": 33, "huang_rhys_factor": 6.6, "classical_barrier_to_nonradiative_capture_eV": 1.2, "emission_peak_if_radiative_eV": 1.02, "emission_width_at_300_K_eV": 0.27}}}, "DD-RSH-CAM": {"method": {"name": "DD-RSH-CAM supercell at one k-point, with the atoms relaxed from where r²SCAN left them after a search in PBEsol, and corrected for its size, with r²SCAN's changes of energy in a larger supercell of 96 atoms", "program": "Our DFT code, after the semilocal runs in VASP 6.6.1, with our own scripts for the search, the relaxations and the size correction", "known_error": "As it's run here, against 31 measured levels of 4d and 5d metals on a site (21 in Si or Ge), this method was 0.17 eV off on average, or 13% of the gap (32% at worst), and mostly too high, where guessing mid-gap is 25% off. Any that it didn't find in the gap (6) count as at its edge. That passed our mark. It gave no value for 2 more. The tests of the method as it's run here weren't blind: the calculation, and our rules for which values count, were refined after results on those cases had been seen, though nothing was fitted to them."}, "values": {"host_band_gap_eV": 2.55, "stable_charges": [1, 0, -1, -2], "transition_levels": [{"charges": "+1/0", "above_valence_band_eV": 0.75, "below_conduction_band_eV": 1.79}, {"charges": "0/-1", "above_valence_band_eV": 1.32, "below_conduction_band_eV": 1.23}, {"charges": "-1/-2", "above_valence_band_eV": 2.03, "below_conduction_band_eV": 0.52}], "capture_of_a_carrier": {"charge_before": -1, "captures": "hole", "zero_phonon_line_eV": 1.32, "relaxation_energy_eV": 0.23, "mean_phonon_energy_meV": 33, "huang_rhys_factor": 7.0, "classical_barrier_to_nonradiative_capture_eV": 1.32, "emission_peak_if_radiative_eV": 1.1, "emission_width_at_300_K_eV": 0.27}}}}, "formation_energy_from_the_elements_in_mid_gap": {"about": "The guest comes from its element at 0 K, and any atom that it replaces returns to its own, so no compound limits their chemical potentials. The Fermi level is in the middle of HSE06's gap, and each method has its own lowest charge there. The elements have r²SCAN's structures and magnetic orders in each method, but for weak moments and moves worth under 0.05 eV, and any change that r²SCAN found in a larger supercell is added in each. Unless it's noted otherwise, the r²SCAN and rev-vdW-DF2 values are VASP's, shifted by our DFT code's difference from it on single points in r²SCAN. The HSE06 value comes from the same code and supercells as its levels, with no dispersion forces. The rev-vdW-DF2 value comes from single points in VASP on r²SCAN's structures and spins, at each charge within 0.5 eV of the lowest in r²SCAN. HSE06's and rev-vdW-DF2's formation energies haven't been checked against measurements. HSE06's value rests on elemental Pt, and a hybrid is poorly suited to a metal with partly filled d bands.", "r²SCAN": {"program": "VASP, shifted towards our DFT code", "charge": 0, "energy_eV": 2.4}, "HSE06": {"program": "our DFT code", "charge": 0, "energy_eV": 2.33, "by_charge_with_fermi_level_at_valence_band_top_eV": {"+1": 1.66, "0": 2.33, "−1": 3.57, "−2": 5.53}}, "rev-vdW-DF2": {"program": "VASP, shifted towards our DFT code", "charge": 0, "energy_eV": 2.32}, "agreement": {"on_the_sign": "they agree", "spread_eV": 0.08, "spread_as_percent_of_the_mean_size": 3}}, "explaining_quantities": {"about": "These are for the first supercell, and the charges that came out stable, except those whose energy is only an estimate. Each functional relaxes from the last one's structure, and stops once it's predicted to gain under 8 meV more (16 in r²SCAN, after its first step), so distances may be a few hundredths of an Å off its own minimum, or still the last one's. One k-point can split bonds that should be equal, by as much as 6% for a soft centre in a narrow gap, and so a splitting of that size doesn't show a real distortion. A guest's move off its site may be false too. Orbitals are Kohn–Sham ones at the supercell's one k-point, which misses the band edges, and count from that functional's own valence-band top with no correction for the cell's charge, so they aren't transition levels. The nearest atoms needn't all be bonded.", "host_band_edges_on_r²SCAN's_structure_with_the_mean_potentials_aligned": {"r²SCAN": {"valence_band_top_eV": 0.0, "conduction_band_bottom_eV": 2.06}, "HSE06": {"valence_band_top_eV": -0.28, "conduction_band_bottom_eV": 2.12}}, "host_static_permittivity_in_r²SCAN_principal_values": [10.2, 10.2, 10.2], "r²SCAN": {"moments_and_shares": "within VASP's atomic spheres", "nearest_atoms_of_the_replaced_atom_Å": {"P": [2.38, 2.38, 2.38, 2.38]}, "by_charge": {"+2": {"nearest_atoms_Å": {"P": [2.33, 2.33, 2.33, 2.33]}, "guest_off_its_site_Å": 0.01, "largest_move_of_a_host_atom_Å": 0.13, "the_cell's_moment_μB": 1, "moment_on_the_guest_μB": 0.22, "highest_filled_orbital": {"eV": -0.17, "percent_on_the_guest": 28}, "lowest_empty_orbital": {"eV": 0.1, "percent_on_the_guest": 36}}, "+1": {"nearest_atoms_Å": {"P": [2.34]}, "guest_off_its_site_Å": 0.05, "largest_move_of_a_host_atom_Å": 0.17, "the_cell's_moment_μB": 0, "highest_filled_orbital": {"eV": 0.05, "percent_on_the_guest": 36}, "lowest_empty_orbital": {"eV": 0.67, "percent_on_the_guest": 43}}, "0": {"nearest_atoms_Å": {"P": [2.37, 2.37]}, "guest_off_its_site_Å": 0.1, "largest_move_of_a_host_atom_Å": 0.17, "the_cell's_moment_μB": 1, "moment_on_the_guest_μB": 0.29, "highest_filled_orbital": {"eV": 0.52, "percent_on_the_guest": 42}, "lowest_empty_orbital": {"eV": 0.95, "percent_on_the_guest": 48}}, "-1": {"is_settled": false, "nearest_atoms_Å": {"P": [2.36, 2.36]}, "guest_off_its_site_Å": 0.01, "largest_move_of_a_host_atom_Å": 0.19, "the_cell's_moment_μB": 0, "highest_filled_orbital": {"eV": 0.85, "percent_on_the_guest": 49}, "lowest_empty_orbital": {"eV": 1.44, "percent_on_the_guest": 50}}, "-2": {"nearest_atoms_Å": {"P": [2.36, 2.36, 2.37, 2.37]}, "guest_off_its_site_Å": 0.02, "largest_move_of_a_host_atom_Å": 0.11, "the_cell's_moment_μB": 1, "moment_on_the_guest_μB": 0.34, "highest_filled_orbital": {"eV": 1.3, "percent_on_the_guest": 56}, "lowest_empty_orbital": {"eV": 1.75, "percent_on_the_guest": 55}}}}, "HSE06": {"moments_and_shares": "Hirshfeld's and Voronoi's, in our DFT code", "nearest_atoms_of_the_replaced_atom_Å": {"P": [2.38, 2.38, 2.38, 2.38]}, "by_charge": {"+1": {"nearest_atoms_Å": {"P": [2.34, 2.34, 2.34, 2.34]}, "guest_off_its_site_Å": 0.06, "largest_move_of_a_host_atom_Å": 0.19, "the_cell's_moment_μB": 0, "highest_filled_orbital": {"eV": -0.06, "percent_on_the_guest": 16}, "lowest_empty_orbital": {"eV": 1.1, "percent_on_the_guest": 26}}, "0": {"nearest_atoms_Å": {"P": [2.34, 2.34, 2.36, 2.37]}, "guest_off_its_site_Å": 0.11, "largest_move_of_a_host_atom_Å": 0.19, "the_cell's_moment_μB": 1, "moment_on_the_guest_μB": 0.33, "highest_filled_orbital": {"eV": 0.46, "percent_on_the_guest": 23}, "lowest_empty_orbital": {"eV": 1.36, "percent_on_the_guest": 30}}, "-1": {"nearest_atoms_Å": {"P": [2.36]}, "guest_off_its_site_Å": 0.01, "largest_move_of_a_host_atom_Å": 0.21, "the_cell's_moment_μB": 0, "highest_filled_orbital": {"eV": 0.73, "percent_on_the_guest": 27}, "lowest_empty_orbital": {"eV": 1.94, "percent_on_the_guest": 29}}, "-2": {"nearest_atoms_Å": {"P": [2.36, 2.36, 2.37, 2.37]}, "guest_off_its_site_Å": 0.02, "largest_move_of_a_host_atom_Å": 0.11, "the_cell's_moment_μB": 1, "moment_on_the_guest_μB": 0.4, "highest_filled_orbital": {"eV": 1.28, "percent_on_the_guest": 29}, "lowest_empty_orbital": {"eV": 2.25, "percent_on_the_guest": 33}}}}, "DD-RSH-CAM": {"moments_and_shares": "Hirshfeld's and Voronoi's, in our DFT code", "nearest_atoms_of_the_replaced_atom_Å": {"P": [2.38, 2.38, 2.38, 2.38]}, "by_charge": {"+1": {"nearest_atoms_Å": {"P": [2.34, 2.34, 2.34, 2.34]}, "guest_off_its_site_Å": 0.06, "largest_move_of_a_host_atom_Å": 0.19, "the_cell's_moment_μB": 0, "highest_filled_orbital": {"eV": -0.09, "percent_on_the_guest": 14}, "lowest_empty_orbital": {"eV": 1.3, "percent_on_the_guest": 25}}, "0": {"nearest_atoms_Å": {"P": [2.34, 2.34, 2.36, 2.37]}, "guest_off_its_site_Å": 0.12, "largest_move_of_a_host_atom_Å": 0.19, "the_cell's_moment_μB": 1, "moment_on_the_guest_μB": 0.34, "highest_filled_orbital": {"eV": 0.42, "percent_on_the_guest": 21}, "lowest_empty_orbital": {"eV": 1.58, "percent_on_the_guest": 29}}, "-1": {"nearest_atoms_Å": {"P": [2.36, 2.36]}, "guest_off_its_site_Å": 0.01, "largest_move_of_a_host_atom_Å": 0.21, "the_cell's_moment_μB": 0, "highest_filled_orbital": {"eV": 0.68, "percent_on_the_guest": 25}, "lowest_empty_orbital": {"eV": 2.16, "percent_on_the_guest": 28}}, "-2": {"nearest_atoms_Å": {"P": [2.36, 2.36, 2.37, 2.37]}, "guest_off_its_site_Å": 0.02, "largest_move_of_a_host_atom_Å": 0.11, "the_cell's_moment_μB": 1, "moment_on_the_guest_μB": 0.42, "highest_filled_orbital": {"eV": 1.22, "percent_on_the_guest": 26}, "lowest_empty_orbital": {"eV": 2.5, "percent_on_the_guest": 32}}}}}, "structure": {"host": {"relaxed_in": "r²SCAN", "relaxed_by": "our DFT code", "cell": {"a": 5.579}, "sites": [["In", "1a", 0, 0, 0], ["Al", "3c", 0, 0.5, 0.5], ["P", "4e", 0.261, 0.261, 0.261]], "starting_structure": "an ordered model of a disordered alloy, made by putting other elements into a structure from the Materials Project or the Crystallography Open Database and relaxing it with the learned potential PET-OMat"}, "defect_in_r²SCAN": {"supercell_vectors_Å": [[-5.579, -5.579, 5.579], [-5.579, 5.579, 5.579], [-5.579, 0.0, -11.159]], "the_16_nearest_atoms_from_the_guest_by_charge_Å": {"+2": [["P", 1.5, 1.27, 1.24], ["P", -1.5, 1.28, -1.24], ["P", 1.51, -1.24, -1.27], ["P", -1.51, -1.24, 1.28], ["In", 0.06, -2.72, 2.73], ["In", -0.05, -2.72, -2.74], ["In", 0.01, 2.77, 2.75], ["In", 0.0, 2.77, -2.76], ["Al", -2.85, -2.78, -0.04], ["Al", 2.86, -2.78, 0.04], ["Al", -2.85, -0.04, -2.79], ["Al", 2.86, -0.04, 2.79], ["Al", -2.85, 0.07, 2.81], ["Al", -2.84, 2.83, 0.07], ["Al", 2.85, 0.07, -2.82], ["Al", 2.85, 2.83, -0.07]], "+1": [["P", 1.57, -1.19, -1.27], ["P", 1.53, 1.29, 1.22], ["P", -1.56, -1.18, 1.29], ["P", -1.53, 1.31, -1.21], ["In", -0.03, -2.64, -2.69], ["In", 0.04, -2.64, 2.69], ["In", -0.03, 2.76, -2.71], ["In", 0.03, 2.76, 2.71], ["Al", -2.87, -2.73, 0.0], ["Al", 2.88, -2.73, 0.02], ["Al", -2.86, 0.01, -2.76], ["Al", 2.86, 0.01, 2.78], ["Al", 2.88, 0.09, -2.81], ["Al", -2.88, 0.09, 2.82], ["Al", 2.85, 2.85, -0.06], ["Al", -2.85, 2.86, 0.07]], "0": [["P", -1.56, -1.1, 1.36], ["P", 1.56, -1.11, -1.35], ["P", -1.5, 1.31, -1.29], ["P", 1.5, 1.3, 1.3], ["In", 0.0, -2.6, -2.72], ["In", 0.0, -2.6, 2.73], ["Al", -2.82, -2.63, 0.01], ["Al", 2.83, -2.63, 0.0], ["In", -0.02, 2.79, -2.73], ["In", 0.03, 2.8, 2.74], ["Al", 2.8, 2.83, -0.02], ["Al", -2.79, 2.84, 0.03], ["Al", -2.84, 0.07, -2.8], ["Al", 2.84, 0.07, 2.82], ["Al", 2.89, 0.11, -2.85], ["Al", -2.89, 0.11, 2.86]], "-1, not settled": [["P", -1.51, -1.15, 1.38], ["P", 1.52, -1.16, -1.38], ["P", -1.5, 1.17, -1.38], ["P", 1.51, 1.17, 1.39], ["In", -0.04, -2.68, 2.75], ["In", 0.04, -2.68, -2.75], ["Al", -2.77, -2.67, 0.01], ["In", -0.03, 2.69, -2.76], ["Al", 2.77, -2.67, -0.01], ["In", 0.04, 2.69, 2.75], ["Al", -2.76, 2.69, -0.02], ["Al", 2.76, 2.69, 0.02], ["Al", -2.85, 0.0, -2.87], ["Al", 2.85, 0.0, 2.88], ["Al", 2.89, 0.0, -2.86], ["Al", -2.88, 0.0, 2.87]], "-2": [["P", 1.49, -1.24, -1.35], ["P", -1.48, -1.24, 1.35], ["P", -1.48, 1.26, -1.35], ["P", 1.49, 1.26, 1.36], ["In", 0.06, -2.71, -2.76], ["In", -0.06, -2.72, 2.76], ["In", -0.04, 2.73, -2.75], ["In", 0.04, 2.73, 2.75], ["Al", -2.77, -2.71, 0.04], ["Al", 2.77, -2.71, -0.04], ["Al", 2.76, 2.74, 0.04], ["Al", -2.76, 2.74, -0.03], ["Al", -2.8, 0.04, -2.82], ["Al", 2.81, 0.04, 2.83], ["Al", 2.83, -0.03, -2.81], ["Al", -2.83, -0.03, 2.81]]}}}, "notes": {"on all the methods": ["Charges from +3 to −3 were calculated, in a supercell of 48 atoms whose images lie 9.7 Å apart. There, at one mean-value k-point, away from Γ, VASP relaxed 59 defect structures with PBEsol, and then, with r²SCAN, the best at each charge that the defect held. A relaxation stops, often at its first step in the second functional, once it is predicted to gain under 4 meV more in the first or 8 meV in the second (16 after its first step), and that gain is counted. One that runs out of steps may have up to 50 meV left. The size correction (after Kumagai and Oba) uses a static permittivity of 10.2. Of the structures in PBEsol, 32 began from random distortions, at charges of +2, +1, 0, −1, −2 and −3. Where PBEsol left other forms near the best there, the lowest few were relaxed in r²SCAN too. That stage found no clearly lower state that is counted.", "Only the nearest neighbours are listed, so longer bonds may be left out.", "Every value leaves out spin–orbit coupling, which in r²SCAN narrows the host's gap by 0.04 eV (2%). It is strong in the 5d shell of Pt, so any level or spin that involves that shell is less sure.", "The host was relaxed with its symmetry kept. On a coarser k-mesh that both codes took, VASP's gap with the supercell's PAW files differs from our DFT code's in HSE06 by +0.001 eV (+0.1%), and in DD-RSH-CAM by +0.004 eV (+0.1%).", "DD-RSH-CAM's share of exact exchange comes from the electronic permittivity in r²SCAN, and wasn't made self-consistent. Fitted to the screening in the random-phase approximation on r²SCAN's bands, its inverse range is 1.23 Å⁻¹.", "The search can still miss a lower structure. In 91 settled defects of a random sample, twelve further random starting structures at each charge that they held lowered the least energy at some Fermi level by over 0.1 eV in 11, in r²SCAN's first supercell. The median of those falls was 0.4 eV (17% of the gap), and the largest 1.9 eV. Counting unstable charges too, 27 of 424 states fell by over 0.1 eV. This record's values include no such further random structures.", "To scale any error here, 0.1 eV is 4.2% of this crystal's gap in HSE06. The tests and other runs of ours that the methods' notes cite mostly used earlier builds of the programs."], "on r²SCAN": ["Aligned by the mean electrostatic potential, HSE06's valence-band top lies 0.28 eV below r²SCAN's, and its conduction-band bottom 0.06 eV above r²SCAN's, whose gap is 2.06 eV with the supercell's settings. Unless it is said below, a deep level stays put while those edges move, so its depth changes by that edge's shift.", "With r²SCAN, VASP also relaxed the states that are stable or nearly so in a larger supercell, of 96 atoms whose images lie 13.7 Å apart, and corrected them likewise. That changed their energies by −0.20 eV at +2, −0.05 eV at +1, 0.00 eV at 0, +0.05 eV at −1, −0.02 eV at −2 and −0.05 eV at −3. The results include those changes, while the structures and the relaxation that follows a capture are the first cell's. Any other charge takes the change of the nearest one that was repeated. Counting from the valence-band top, the first cell alone gave (+1/0) at 0.73 eV; (0/−1) at 1.31 eV; (−1/−2) at 2.06 eV. A still larger cell might move (+2/+1) by up to as much again, either way.", "At a charge of 0, with one unpaired electron and 48% of the atoms' spin on one Pt, it has 4 P at 2.36 Å, where Al had 4 P at 2.38 Å. At a charge of +2, with one unpaired electron and 38% of the atoms' spin on one Pt, it has 4 P at 2.33 Å, where Al had 4 P at 2.38 Å. At a charge of −1, it has 4 P at 2.36 Å, where Al had 4 P at 2.38 Å. At a charge of −2, with one unpaired electron and 57% of the atoms' spin on one Pt, it has 4 P at 2.37 Å, where Al had 4 P at 2.38 Å.", "These energies put the crystal 12 meV per atom above its competing phases of other formulas, which is within the functional's error, so it is taken as level with them, which narrows the chemical potentials' range or fixes them.", "At a charge of −1 the defect can capture a hole from the valence-band top, which frees 1.36 eV. The atoms then move, by 2.2 amu^½ Å in mass-weighted distance, and give 0.18 eV to phonons, so the emission peaks at 1.18 eV. Of that relaxation, 0.05 eV is the correction for the cell's size, mostly for the ions' polarisation beyond it. The motion and its forces are only those within the cell. By the forces that set off that motion, the phonons' mean energy is 33 meV, and so the Huang–Rhys factor is 5.4. That makes the band 0.18 eV wide at half its height in the cold, and 0.24 eV at 300 K. The two states' parabolas cross 1.9 eV up, which is the classical barrier to capture without light. Any error in HSE06's gap passes into these energies. Stiff modes rule the phonons' mean energy, so the Huang–Rhys factor is a lower bound. This isn't the light of a transition within Pt's own d or f shells, which wasn't calculated. In our tests of an earlier version of this method in GaN, emission peaks were 0.15 to 0.9 eV too low, or 4 to 26% of its gap.", "Where Pt has a partly filled d or f shell, its levels are less sure, since r²SCAN misplaces such a shell. The spin isn't settled, since in the first supercell, with two unpaired electrons the charge of −1 lies only about 0.02 eV higher than with none. That near the valence-band top, and at so high a charge, (+2/+1) may not lie in the gap at all, given the error of the correction for the cell's size.", "At a charge of +3, where it isn't stable, the last carriers may be the band's own, which only so small a cell holds near the defect. The level (+2/+1) lies inside r²SCAN's own valence band, and would leave the gap if it moved with that edge to HSE06's. HSE06 often makes so wide a gap too narrow, by a few tenths of an eV or, in the widest, by over 2 eV, so levels may lie further from one edge or both than is given, and one just inside the true gap may be missed. The edges' error also passes into the formation energies of charged states, and of those with a shallow or localised carrier.", "The chemical potentials rest on energies at 0 K in r²SCAN, by our DFT code, of the elements, the host and any competing phases, each relaxed within its symmetry and searched for lower magnetic states in small cells. Those phases were picked from lists of known and predicted crystals by earlier calculations and learned potentials' estimates, so one may have been missed. Unmeasured cells that seem to be only the host with a little of the guest weren't counted."], "on HSE06": ["Our DFT code then relaxed the perfect cell and ten of the defect's structures in HSE06, on the same lattice. The perfect cell's atoms moved by up to 0.01 Å, which gained 0.00 eV, and the defect's structures were given the same moves beforehand. The valence-band top and the gap of 2.40 eV are HSE06's by our DFT code for the crystal's own cell, whose atoms were relaxed likewise, but on a k-mesh and with its symmetry kept. That hardly changed the gap.", "At each structure's end our DFT code searched for a lower electronic state, with the net spin free. The atoms were held in that search, so it can miss a state that is lower only once they have moved. For the states that count it found none more than 0.03 eV lower.", "With r²SCAN, VASP also relaxed the states that are stable or nearly so in a larger supercell, of 96 atoms whose images lie 13.7 Å apart, and corrected them likewise. That changed their energies by −0.20 eV at +2, −0.05 eV at +1, 0.00 eV at 0, +0.05 eV at −1, −0.02 eV at −2 and −0.05 eV at −3. HSE06 wasn't run in that cell, and its energies at those charges are given the same changes. A still larger cell might move a level by up to as much again, either way. Any other charge takes the change of the nearest one that was repeated.", "As the Fermi level rises through the gap, the defect's charge goes from +1 to 0, then −1, then −2. (+1/0) lies 0.68 eV above the valence-band top and 1.73 eV below the conduction-band bottom. (0/−1) lies 1.24 eV above the valence-band top and 1.16 eV below the conduction-band bottom. (−1/−2) lies 1.96 eV above the valence-band top and 0.45 eV below the conduction-band bottom.", "Counting from the valence-band top, the study from r²SCAN's energies, in the same gap, has (+2/+1) at 0.10 eV; (+1/0) at 0.78 eV; (0/−1) at 1.36 eV; (−1/−2) at 1.99 eV.", "At a charge of +1, it has 4 P at 2.34 Å, where Al had 4 P at 2.38 Å. At a charge of 0, with one unpaired electron and 33% of the atoms' spin on one Pt, it has 4 P at 2.34 to 2.37 Å, where Al had 4 P at 2.38 Å. At a charge of −2, with one unpaired electron and 40% of the atoms' spin on one Pt, it has 4 P at 2.36 Å, where Al had 4 P at 2.38 Å.", "The defect's own relaxation in HSE06 gained 0.01 eV at +3, 0.01 eV at +2, 0.01 eV at +1, 0.00 eV at 0, 0.01 eV at −1, 0.01 eV at −2 and 0.00 eV at −3.", "At a charge of −1 the defect can capture a hole from the valence-band top, which frees 1.24 eV. The atoms then move, by 2.4 amu^½ Å in mass-weighted distance, and give 0.22 eV to phonons, so the emission peaks at 1.02 eV. Of that relaxation, 0.05 eV is the correction for the cell's size, mostly for the ions' polarisation beyond it. The motion and its forces are only those within the cell. By the forces that set off that motion, the phonons' mean energy is 33 meV, and so the Huang–Rhys factor is 6.6. That makes the band 0.20 eV wide at half its height in the cold, and 0.27 eV at 300 K. The two states' parabolas cross 1.2 eV up, which is the classical barrier to capture without light. Any error in HSE06's gap passes into these energies. Stiff modes rule the phonons' mean energy, so the Huang–Rhys factor is a lower bound. This isn't the light of a transition within Pt's own d or f shells, which wasn't calculated. This hybrid's light, as it's calculated here, wasn't checked against measurement.", "Where Pt has a partly filled d or f shell, its levels are less sure, since its starting structures and spins come from semilocal functionals, and a hybrid too can misplace such a shell.", "HSE06 often makes so wide a gap too narrow, by a few tenths of an eV or, in the widest, by over 2 eV, so levels may lie further from one edge or both than is given, and one just inside the true gap may be missed."], "on DD-RSH-CAM": ["Our DFT code then relaxed the perfect cell and ten of the defect's structures in DD-RSH-CAM, on the same lattice. The perfect cell's atoms hardly moved. The valence-band top and the gap of 2.55 eV are DD-RSH-CAM's by our DFT code for the crystal's own cell, whose atoms were relaxed likewise, but on a k-mesh and with its symmetry kept. That hardly changed the gap. DD-RSH-CAM's share of exact exchange falls from 100% at short range to 13% at long range, which is the inverse of the crystal's electronic permittivity, and is half way between at 0.4 Å.", "At each structure's end our DFT code searched for a lower electronic state, with the net spin free. The atoms were held in that search, so it can miss a state that is lower only once they have moved. For the states that count it found none more than 0.03 eV lower.", "With r²SCAN, VASP also relaxed the states that are stable or nearly so in a larger supercell, of 96 atoms whose images lie 13.7 Å apart, and corrected them likewise. That changed their energies by −0.20 eV at +2, −0.05 eV at +1, 0.00 eV at 0, +0.05 eV at −1, −0.02 eV at −2 and −0.05 eV at −3. DD-RSH-CAM wasn't run in that cell, and its energies at those charges are given the same changes. A still larger cell might move a level by up to as much again, either way. Any other charge takes the change of the nearest one that was repeated.", "As the Fermi level rises through the gap, the defect's charge goes from +1 to 0, then −1, then −2. (+1/0) lies 0.75 eV above the valence-band top and 1.79 eV below the conduction-band bottom. (0/−1) lies 1.32 eV above the valence-band top and 1.23 eV below the conduction-band bottom. (−1/−2) lies 2.03 eV above the valence-band top and 0.52 eV below the conduction-band bottom.", "Counting from the valence-band top, the study from r²SCAN's energies, in HSE06's gap of 2.4 eV, has (+2/+1) at 0.10 eV; (+1/0) at 0.78 eV; (0/−1) at 1.36 eV; (−1/−2) at 1.99 eV. That puts (+2/+1) 2.30 eV, (+1/0) 1.62 eV, (0/−1) 1.04 eV and (−1/−2) 0.41 eV below HSE06's conduction-band bottom.", "At a charge of +1, it has 4 P at 2.34 Å, where Al had 4 P at 2.38 Å. At a charge of 0, with one unpaired electron and 34% of the atoms' spin on one Pt, it has 4 P at 2.34 to 2.37 Å, where Al had 4 P at 2.38 Å. At a charge of −2, with one unpaired electron and 42% of the atoms' spin on one Pt, it has 4 P at 2.37 Å, where Al had 4 P at 2.38 Å.", "The defect's own relaxation in DD-RSH-CAM gained 0.01 eV at +3, 0.01 eV at +2, 0.01 eV at +1, 0.00 eV at 0, 0.01 eV at −1, 0.01 eV at −2 and 0.00 eV at −3.", "At a charge of −1 the defect can capture a hole from the valence-band top, which frees 1.32 eV. The atoms then move, by 2.5 amu^½ Å in mass-weighted distance, and give 0.23 eV to phonons, so the emission peaks at 1.10 eV. Of that relaxation, 0.05 eV is the correction for the cell's size, mostly for the ions' polarisation beyond it. The motion and its forces are only those within the cell. By the forces that set off that motion, the phonons' mean energy is 33 meV, and so the Huang–Rhys factor is 7.0. That makes the band 0.20 eV wide at half its height in the cold, and 0.27 eV at 300 K. The two states' parabolas cross 1.3 eV up, which is the classical barrier to capture without light. Any error in DD-RSH-CAM's gap passes into these energies. Stiff modes rule the phonons' mean energy, so the Huang–Rhys factor is a lower bound. This isn't the light of a transition within Pt's own d or f shells, which wasn't calculated. This hybrid's light, as it's calculated here, wasn't checked against measurement.", "Where Pt has a partly filled d or f shell, its levels are less sure, since its starting structures and spins come from semilocal functionals, and a hybrid too can misplace such a shell."]}, "run_times": ["HSE06 single point, with a search for lower states, in our DFT code, 2 runs (48 atoms): 66 to 206 s each on 8 vCPUs (AMD EPYC, Intel Xeon).", "HSE06 relaxation, with a search for lower states, in our DFT code, 11 runs (48 atoms): 46 to 1,042 s each on 8 vCPUs (AMD EPYC, Intel Xeon).", "HSE06 band edges of the host in our DFT code (8 atoms): 6 s on 16 vCPUs (AMD EPYC).", "HSE06 relaxation of the host's own cell in our DFT code (8 atoms): 13 s on 8 vCPUs (AMD EPYC).", "HSE06 band edges of the host in our DFT code (8 atoms): 20 s on 8 vCPUs (Intel Xeon).", "DD-RSH-CAM single point, with a search for lower states, in our DFT code, 2 runs (48 atoms): 91 to 219 s each on 8 vCPUs (AMD EPYC, Intel Xeon).", "DD-RSH-CAM relaxation, with a search for lower states, in our DFT code, 11 runs (48 atoms): 46 to 1,168 s each on 8 vCPUs (AMD EPYC, Intel Xeon).", "DD-RSH-CAM band edges of the host in our DFT code (8 atoms): 7 s on 16 vCPUs (AMD EPYC).", "DD-RSH-CAM relaxation of the host's own cell in our DFT code (8 atoms): 36 s on 8 vCPUs (Intel Xeon).", "DD-RSH-CAM band edges of the host in our DFT code (8 atoms): 10 s on 8 vCPUs (AMD EPYC).", "HSE06 single point of a reference in our DFT code, 2 runs (1 atoms): 9 s each on 8 vCPUs (AMD EPYC).", "r²SCAN single point, with a search for lower states, in our DFT code, 6 runs (48 atoms): 36 to 60 s each on 8 vCPUs (AMD EPYC).", "r²SCAN single point of a reference in our DFT code, 2 runs (1 atoms): 3 s each on 8 vCPUs (AMD EPYC).", "G₀W₀ of the host in our DFT code (8 atoms): 10 s on 16 vCPUs (AMD EPYC).", "G₀W₀ of a doped supercell in our DFT code, 2 runs (48 atoms): 37 to 126 s each on 16 vCPUs (AMD EPYC, Intel Xeon)."]}